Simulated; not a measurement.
{"formula": "RbCdInBr6", "space_group": "P312", "property": "band gap", "method": {"name": "HSE06, without phonons or spin–orbit coupling, but for the values that name the coupling", "program": "dft", "known_error": "In our tests on 31 oxides and halides of Zn, Cd, Ga, In, Ge, Sn or Sb, HSE06's gap was nearly always narrower than the measured one, by 0.55 eV on average."}, "notes": ["HSE06's band edges were sought on its k-mesh, at points where the ground state's bands lie at or near their edges, and where its own levels pointed to a narrower gap. So a place that symmetry doesn't fix is usually taken from those bands, and is only rough.", "The change that spin–orbit coupling makes to the gap is from HSE06 made self-consistent with it.", "Coordinates of k are in the reciprocal axes of the conventional cell."], "structure": {"cell": {"a": 7.034, "c": 7.438}, "sites": [["Rb", "1a", 0, 0, 0], ["Cd", "1d", "1/3", "2/3", 0.5], ["In", "1f", "2/3", "1/3", 0.5], ["Br", "6l", 0.373, 0.0087, 0.7116]], "relaxed_in": "r²SCAN+rVV10", "starting_structure": "a calculated one from the Alexandria database"}, "values": {"band_gap_eV": 3.89, "gap_type": "indirect, but nearly direct", "valence_top_at": "near k = (0.11, 0.11, 0.28)", "conduction_bottom_at": "Γ", "least_direct_gap_eV": 3.91, "least_direct_gap_at": "Γ", "band_gap_with_spin_orbit_eV": 3.74, "valence_top_with_spin_orbit_at": "A", "least_direct_gap_with_spin_orbit_eV": 3.76}, "ground_state": {"method": "r²SCAN+rVV10", "program": "dft", "energy_above_hull_meV_per_atom": 29, "band_gap_eV": 3.23, "magnetic_order": "none"}, "run_times": {"this_property": ["HSE06 single point with band energies (9 atoms, 3×3×3 k-mesh, bands at 5 k-points): 67 s on 16 vCPUs (Intel Xeon).", "r²SCAN+SOC single point with band energies (9 atoms, 3×3×3 k-mesh, with a search for the band edges over many further k-points): 11 s on 16 vCPUs (Intel Xeon).", "HSE06+SOC single point with band energies (9 atoms, 3×3×3 k-mesh, bands at 2 k-points): 3.7 min on 16 vCPUs (Intel Xeon).", "r²SCAN single point, 2 runs (9 atoms): 7 s (48 k-points) and 23 s (150 k-points) on 4 vCPUs (Intel Xeon).", "r²SCAN single point with band energies, 2 runs (9 atoms, 48 k-points): 10 s (bands at 14 k-points) and 16 s (bands at 34 k-points) on 4 vCPUs (Intel Xeon).", "Together these used 83 vCPU-minutes."]}}